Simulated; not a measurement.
{"formula": "Sc5SnSe4", "space_group": "I4/m", "property": "relaxed structure and formation energy", "method": {"name": "r²SCAN", "program": "dft", "known_error": "On compounds other than oxides and halides in our tests, it missed measured formation enthalpies by 0.06 eV per atom and volumes by 1.6% on average. Its competing phases and elements may have used any of our builds. Put on one zero, their energies agreed within 0.13 meV per atom in nine of ten, but about one magnetic run in fifty ended in another state."}, "notes": ["A learned potential took the relaxation's first steps, and DFT finished it. No distortion of lower symmetry was looked for, except any that an order of spins or orbitals brings, so the crystal may be unstable against one.", "The values with spin–orbit coupling rest on a further run, with no atom moved. All the others leave it out.", "The hull is built from a list of measured and predicted phases of these elements, in the same method. Most of those were relaxed by a learned potential and then loosely by DFT, which in a few left the potential's cell as it was.", "In our tests the cohesive energies of 22 transition metals missed by 0.4 eV per atom on average, and a compound carries its elements' errors in proportion.", "The states at the Fermi level are averaged over about 0.1 eV.", "A label such as Sc1 counts that element's sites, in the structure's order.", "Our list of phases has no other structure of this formula, so none was compared."], "values": {"formation_energy_eV_per_atom": -1.582, "energy_above_hull_meV_per_atom": 48, "cohesive_energy_eV_per_atom": 4.93, "band_gap_eV": 0.0, "states_at_fermi_level_per_eV_per_atom": 0.48, "unenhanced_sommerfeld_coefficient_mJ_per_K2_per_mol_of_atoms": 1.14, "density_g_per_cm3": 5.11, "volume_Å3_per_atom": 21.44, "magnetic_order": "none", "formation_energy_with_spin_orbit_eV_per_atom": -1.582, "band_gap_with_spin_orbit_eV": 0.0, "states_at_fermi_level_with_spin_orbit_per_eV_per_atom": 0.48, "dimensions_of_bonding": 3, "is_polar": false, "nearest_neighbours_Å": {"Sc–Se": 2.74, "Sc–Sn": 2.78}, "neighbours": {"Sc1": "2 Sn at 2.78 Å and 4 Se at 2.79 Å", "Sc2": "5 Se at 2.74 to 2.78 Å and 1 Sn at 2.82 Å", "Sn": "6 Sc (2 at 2.78 and 4 at 2.82 Å) [octahedron]", "Se": "6 Sc at 2.74 to 2.79 Å"}, "shortest_distances_of_other_pairs_Å": {"Sc–Sc": 3.85}, "lowest_mixture_of_other_formulas": [{"formula": "Sc5Se6", "space_group": "C2/m", "share_of_atoms": 0.367, "formation_energy_eV_per_atom": -1.941, "structure_is_from": "Alexandria"}, {"formula": "ScSe", "space_group": "P6_3/mmc", "share_of_atoms": 0.333, "formation_energy_eV_per_atom": -1.836, "structure_is_by_analogy": true}, {"formula": "Sc5Sn3Se", "space_group": "P6_3/mcm", "share_of_atoms": 0.3, "formation_energy_eV_per_atom": -1.023, "structure_is_by_analogy": true}], "energy_above_that_mixture_meV_per_atom": 48}, "structure": {"cell": {"a": 8.779, "c": 5.565}, "sites": [["Sc", "2a", 0, 0, 0], ["Sc", "8h", 0.1946, 0.3995, 0], ["Sn", "2b", 0, 0, 0.5], ["Se", "8h", 0.1018, 0.6992, 0]], "relaxed_in": "r²SCAN", "before_relaxation": {"source": "a calculated one from the Alexandria database", "space_group": "I4/m", "cell": {"a": 8.801, "c": 5.569}, "sites": [["Sc", "2a", 0, 0, 0], ["Sc", "8h", 0.1928, 0.4003, 0], ["Sn", "2b", 0, 0, 0.5], ["Se", "8h", 0.1026, 0.7001, 0]]}}, "notes_on_the_results": {"notes": ["Through its 4 Se, Sc1 shares edges with 4 Sc, and corners with 12 Sc (Sc–Se–Sc 91 to 178°). Through its 5 Se, Sc2 shares edges with 8 Sc, and corners with 9 Sc (Sc–Se–Sc 91 to 179°). That count leaves out Sn.", "The formation energy is relative to hcp Sc (ferromagnetic in r²SCAN, unlike the real metal; the moments lower that metal by about 40 meV per Sc atom), grey Sn and trigonal Se.", "The ScSe in the mixture lies 33 meV per atom below a measured form, which is in space group Fm-3m (COD 1537916).", "No lower state came from starting with parallel or opposed spins."]}, "run_times": {"relaxation_and_ground_state": ["The learned potential PET-MAD, first guess at the structure, which DFT may not use (10 atoms): 14 s on 4 vCPUs (AMD EPYC).", "r²SCAN single point, 8 runs (10 atoms): from 9 s (192 k-points, light settings) to 20 s (160 k-points, spin-polarised, light settings) on 4 vCPUs (AMD EPYC), summing to 1.9 min.", "r²SCAN single point, 5 runs (spin-polarised, light settings): from 8 s (20 atoms, 80 k-points) to 19 s (20 atoms, 96 k-points) on 16 vCPUs (AMD EPYC), summing to 57 s.", "r²SCAN relaxation (10 atoms, 180 k-points, 5 steps): 10 s on 16 vCPUs (AMD EPYC).", "r²SCAN single point with band energies (10 atoms, 256 k-points, bands at 191 k-points): 11 s on 16 vCPUs (AMD EPYC).", "r²SCAN single point with density of states (10 atoms, 6×6×6 k-mesh, 12×12×12 k-mesh for the density of states): 12 s on 16 vCPUs (AMD EPYC).", "r²SCAN+SOC single point with density of states (10 atoms, 6×6×6 k-mesh, 12×12×12 k-mesh for the density of states): 40 s on 16 vCPUs (AMD EPYC).", "Together these used 43 vCPU-minutes."]}}